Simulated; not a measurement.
{"formula": "ZnGa2SeS3", "space_group": "P1", "property": "Bader charges", "method": {"name": "r²SCAN, with Bader's analysis of the density", "program": "our DFT code", "known_error": "In our tests on over 100 crystals, our DFT code's and VASP's mean charges of an element differed by 0.01 e in the median, and by about 0.3 e at most, in perchlorates, where our DFT code's match a calculation with all the electrons."}, "notes": ["A Bader charge is not an oxidation state: in a salt it's usually smaller, and in an alloy it also counts how the atoms share the space.", "Our own script averages the atoms' charges, and gives any maximum of the density on a bond between two like atoms of a non-metal or metalloid to those atoms.", "The remaining notes are on the crystal's structure and ground state.", "The gap in r²SCAN is typically 20 to 30% too narrow, by our tests."], "structure": {"cell": {"a": 5.367, "b": 5.395, "c": 6.439, "alpha": 113.85, "beta": 113.92, "gamma": 90.7}, "sites": [["Zn", "1a", 0, 0, 0], ["Ga", "1a", 0.5099, 0.4934, 0.0032], ["Ga", "1a", 0.7643, 0.2554, 0.5097], ["Se", "1a", 0.3805, 0.8648, 0.2775], ["S", "1a", 0.1361, 0.1239, 0.7465], ["S", "1a", 0.6237, 0.6164, 0.7463], ["S", "1a", 0.8846, 0.3821, 0.2589]], "relaxed_in": "r²SCAN", "starting_structure": "a calculated one from the Open Quantum Materials Database"}, "values": {"mean_charges_e": {"Zn": 0.93, "Ga": 1.26, "Se": -0.73, "S": -0.91}, "mean_basin_volumes_Å3": {"Zn": 13.6, "Ga": 13.0, "Se": 30.2, "S": 27.5}}, "ground_state": {"method": "r²SCAN", "program": "our DFT code", "energy_above_hull_meV_per_atom": 4, "magnetic_order": "none"}, "run_times": {"this_property": ["Our DFT code, r²SCAN single point with Bader charges (7 atoms, 294 k-points): 40 s on 4 vCPUs (AMD EPYC)."]}}